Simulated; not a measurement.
{"formula": "ErCo6Ge6", "space_group": "P6/mmm", "property": "orbital make-up of the electronic states", "method": {"name": "r²SCAN, with Löwdin's projections of the states", "program": "our DFT code", "known_error": "In our tests on 61 crystals, our DFT code and VASP agreed within 0.05 eV on a centre and 1 point on a share nine times in ten, but another choice of orbitals often changes a share by 10 to 60% of itself, and typically moves a centre by 0.1 eV, or by 0.3 for an early metal's d and 0.7 for a metal's p."}, "notes": ["Our DFT code projects the states on free atoms' orbitals, made orthogonal by Löwdin's method, and our own script averages over energy, so counts and shares are approximate.", "A shell's centre is the mean energy of the middle 80% of its filled states, over all its element's atoms, and its marks are the means around their 10% and 90% points. Its count includes its share of the bonds, so a formally empty shell has one too.", "Energies are from the Fermi level, and states are counted down to −12 eV, or −17 for Er 5d, Ge 4s and Ge 4p. A shell may have gaps between its marks, so its centre is a mean and needn't be a level. Weight in a distant band can pull a mark far out, and the centre too.", "Densities of states are of both spins, and are converged to about 5%, except beside narrow peaks and in dips. Those at the Fermi level are averaged over about 0.1 eV, so beside a steep edge they take in its tail.", "The rest of the states lies in shells that aren't named, such as most elements' outer s, or in no orbital, as between the atoms. Most metals' empty p shells aren't projected on, so their neighbours' counts and shares take in part of that weight.", "The d shell of Er is wide enough to take in part of the neighbours' states, so its weight in the filled states and at the Fermi level can be too high.", "The remaining notes are on the crystal's structure and ground state.", "Er is calculated as trivalent, with its 4f electrons held in the core, so their moment and levels are left out. Its PAW file is pslibrary's, regenerated with an added f projector that was set by agreement with VASP.", "r²SCAN puts the magnetic metals Cr, Fe and Co too low in energy beside many of their compounds, so one that has been made can seem unstable, most of all where that element is among its competing phases.", "r²SCAN can give a metal moments that are too large, or that the real one lacks, and can choose the wrong order."], "structure": {"cell": {"a": 5.055, "c": 7.765}, "sites": [["Er", "1a", 0, 0, 0], ["Co", "6i", 0.5, 0, 0.2507], ["Ge", "2c", "1/3", "2/3", 0], ["Ge", "2d", "1/3", "2/3", 0.5], ["Ge", "2e", 0, 0, 0.3447]], "relaxed_in": "r²SCAN", "starting_structure": "a calculated one from the Materials Project"}, "values": {"filled_shells": {"Er 5d": {"electrons_per_atom": 2.5, "centre_eV": -4.0, "lower_mark_eV": -9.6, "upper_mark_eV": -1.2}, "Co 3d": {"electrons_per_atom": 8.0, "centre_eV": -1.94, "lower_mark_eV": -4.0, "upper_mark_eV": -0.6}, "Ge 4s": {"electrons_per_atom": 1.4, "centre_eV": -9.35, "lower_mark_eV": -12.1, "upper_mark_eV": -4.6}, "Ge 4p": {"electrons_per_atom": 2.9, "centre_eV": -4.21, "lower_mark_eV": -8.5, "upper_mark_eV": -1.6}}, "states_at_the_fermi_level_per_eV_per_atom": 0.23, "mean_states_per_eV_per_atom_in_ranges_from_the_fermi_level": {"−1.5 to 0 eV": 1.16, "−0.3 to 0 eV": 0.34, "0 to 0.3 eV": 0.34, "0 to 1.5 eV": 0.54}, "shares_at_the_fermi_level_percent": {"Co 3d": 71, "Ge 4p": 19, "Er 5d": 5, "Ge 4s": 2, "the rest": 3}, "states_at_the_fermi_level_per_eV_per_atom_of_its_element": {"Er 5d": 0.16, "Co 3d": 0.36, "Ge 4s": 0.009, "Ge 4p": 0.095}}, "ground_state": {"method": "r²SCAN", "program": "our DFT code", "energy_above_hull_meV_per_atom": 67, "magnetic_order_without_4f_moments": "antiferromagnetic"}, "notes_on_the_results": {"notes": ["Within 1.5 eV of the Fermi level the density of states, per eV and atom and averaged over about 0.1 eV, is highest (1.88) at −0.90 eV. It stays above half of that from −1.43 to −0.38 eV. Within 1.5 eV of the Fermi level it is lowest (0.23) at the Fermi level."]}, "run_times": {"this_property": ["Our DFT code, r²SCAN single point with density of states, 2 runs (13 atoms, 320 k-points, 2,025-point k-mesh for the density of states, spin-polarised): 3.0 to 5.3 min each on 16 vCPUs (AMD EPYC)."]}}